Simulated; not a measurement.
{"formula": "GaSe", "space_group": "P-6m2", "property": "point defect", "of": {"defect": "Sb on Se's site", "site": ["Se", "2i", "2/3", "1/3", 0.1478]}, "method": {"name": "DD-RSH-CAM supercell at one k-point, with the atoms held where r²SCAN+rVV10 left them after a search in PBEsol, and corrected for its size", "program": "VASP 6.6.1, with our DFT code for the band gap and the permittivities, and pydefect 0.10.1 for the correction", "known_error": "Four deep acceptors' levels were 0.4 to 1.2 eV deeper than measured."}, "notes": ["Only the nearest neighbours are listed, so longer bonds may be left out.", "The remaining notes are on the crystal's structure and ground state.", "The gap in r²SCAN+rVV10 is typically 20 to 30% too narrow, by our tests."], "values": {"host_band_gap_eV": 2.21, "stable_charges": [0, -1], "transition_levels": [{"charges": "0/-1", "above_valence_band_eV": 0.45, "below_conduction_band_eV": 1.76}]}, "structure": {"cell": {"a": 3.755, "c": 16.06}, "sites": [["Ga", "2g", 0, 0, 0.0757], ["Ga", "2h", "1/3", "2/3", 0.4243], ["Se", "2g", 0, 0, 0.3523], ["Se", "2i", "2/3", "1/3", 0.1478]], "relaxed_in": "r²SCAN+rVV10", "starting_structure": "a measured one from the Crystallography Open Database"}, "ground_state": {"method": "r²SCAN+rVV10", "program": "our DFT code", "energy_above_hull_meV_per_atom": 0, "magnetic_order": "none"}, "notes_on_the_results": {"notes": ["Charges from +1 to −1 were calculated, in a supercell of 56 atoms whose images lie 9.9 Å apart. There, at one mean-value k-point, away from Γ, VASP relaxed eight defect structures with PBEsol, and then, with r²SCAN+rVV10, the best at each charge that the defect held. A relaxation stops, often at its first step in the second functional, once it is predicted to gain under 4 meV more in the first or 8 meV in the second, and that gain is counted. One that runs out of steps may have up to 50 meV left. The size correction (after Kumagai and Oba) uses a static permittivity taken as 6.1 to 10.4 by axis. In our DFT code's perturbation theory with r²SCAN a polar vibration is too near zero in frequency to fix the permittivity, and that vibration is taken as real and very soft. Of two sites it is on the one that is lowest at a charge of −1, by 0.06 eV in PBEsol. Its other charges were started only there, and on another site its levels may differ.", "VASP then ran DD-RSH-CAM on three of the defect's structures and on the perfect cell, with the atoms held. Those are the states that were stable in r²SCAN or might become so, and the hybrid hasn't tested any other charge. The valence-band top is the perfect cell's highest level, moved by r²SCAN's step from its k-point to the true top, and the gap of 2.2 eV is DD-RSH-CAM's by our DFT code. DD-RSH-CAM's share of exact exchange falls from 100% at short range to 15% at long range, which is the inverse of the crystal's electronic permittivity, and is half way between at 0.4 Å.", "As the Fermi level rises through the gap, the defect's charge goes from 0 to −1. (0/−1) lies 0.45 eV above the valence-band top and 1.76 eV below the conduction-band bottom. No positive state was found to be stable in the gap (though the crossing (+1/0) lies only 0.09 eV inside the valence band).", "Counting from the valence-band top, the study from r²SCAN+rVV10's energies, in HSE06's gap of 1.8 eV, has (0/−1) at 0.21 eV. That puts (0/−1) 1.63 eV below HSE06's conduction-band bottom.", "At a charge of −1, it has 3 Ga at 2.58 Å, where Se had 3 Ga at 2.46 Å, and lies 0.3 Å off the site. At a charge of 0, with one unpaired electron and 44% of the atoms' spin on one Sb, it has 3 Ga at 2.58 Å, where Se had 3 Ga at 2.46 Å."]}, "run_times": {"this_property": ["Our DFT code, r²SCAN DFPT permittivity and Born charges with their ground state (8 atoms, 128 k-points, 432-point k-mesh for the density and further k-points of its own for the field's response): 27 s on 16 vCPUs (AMD EPYC).", "Our DFT code, RPA@r²SCAN dielectric matrix at one q-point with its ground state (8 atoms, 4 k-points, 818 empty bands, 150 eV screening cutoff): 10 s on 16 vCPUs (AMD EPYC).", "Our DFT code, DD-RSH-CAM single point (8 atoms, 98 k-points): 42 s on 16 vCPUs (AMD EPYC).", "Our DFT code, DD-RSH-CAM's screened stand-in single point with band energies (8 atoms, 98 k-points, bands at 3 k-points): 71 s on 16 vCPUs (AMD EPYC).", "Our DFT code, r²SCAN single point, 2 runs (8 atoms): 8 s (72 k-points) and 13 s (300 k-points) on 4 vCPUs (AMD EPYC).", "Our DFT code, r²SCAN single point with band energies, 3 runs (8 atoms): from 9 s (128 k-points, bands at 4 k-points) to 17 s (72 k-points, bands at 56 k-points) on 4 vCPUs (AMD EPYC), summing to 36 s.", "Our DFT code, HSE06 single point with band energies (8 atoms, 98 k-points, bands at 3 k-points): 63 s on 16 vCPUs (AMD EPYC).", "Our DFT code, r²SCAN DFPT Γ-point phonons, permittivity and Born charges with their ground state (8 atoms, 128 k-points, 432-point k-mesh for the density and further k-points of its own for the field's response): 59 s on 16 vCPUs (AMD EPYC).", "pydefect, finite-size charge corrections, 9 runs: 2 s each on 4 vCPUs, summing to 18 s.", "Its runs, timed or not, include those on the perfect crystal, and the semilocal search for the defect's structures."]}}